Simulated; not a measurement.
{"material": "amorphous CaZrO₃ on Ge", "family": "amorphous insulators on silicon, germanium and other cubic channels", "design": {"channel": "Ge", "host": "Ca", "guest": "Zr", "share": 0.5, "nitrogen": 0}, "what": "one periodic stack of amorphous CaZrO₃ and Ge(001), with two interfaces", "formula": "Ca25Zr25Ge88O91", "method": "A stack is periodic, with two abrupt interfaces on Ge(001), and has no native oxide, interlayer, hydrogen or fixed charge. The insulator has just enough extra anions to take the electrons of the faces' cut bonds. The insulator was melted and quenched between the faces by the learned potential PET-MAD, with every mass set to 25 u, under restraints that keep the channel whole, its back bonds free of anions, the anions apart and the film unpolarised. Then r²SCAN relaxed it for up to about eight steps at one k-point, with the channel's inner planes held, and lined up the two sides by the potentials at their atoms. The insulator's edges are medians over 6 cells of the glass alone, which PET-MAD quenched and r²SCAN relaxed. They are from PBE0 with 1/ε∞ of exact exchange, in one snapshot of PET-MAD's zero-point and 300 K vibrations. The channel's edges are HSE06's at r²SCAN's lattice, with the valence edge raised as spin–orbit coupling raises r²SCAN's. The code is our DFT code, but for the channel's lattice and spin–orbit shift and the glass's ε∞, which are VASP's.", "check_against_measurements": {"summary": "This method failed its check, against internal photoemission from one group on 12 channels and photoemission from seven groups on silicon. Between channels, a change in the insulator's conduction edge over the channel's valence edge was 0.68 eV off (root mean square), where 0.5 was allowed and predicting no change gives 0.70. A change of insulator was 0.69 eV off for electrons, against 0.64, and 0.87 for holes, against 0.92. Without silica, both were about twice as far off as predicting no change. Against internal photoemission, the conduction edges of insulators other than silica lay 0.5 eV too low on silicon, on average, and 0.5 eV too high on germanium. Barriers for holes were 0.7 eV too high on average, and Al₂O₃'s and HfO₂'s on silicon 0.9 to 2.3 eV too high. Nine of the alloy channels weren't compared, SiGe among them. The channel's gap, which the barrier for electrons subtracts, is unchecked, as are the density, the permittivity and the bonds.", "properties": {}}, "caveats": ["The potential feels no long-range field, and it sets where the ions near the interface end up, and so the interface's dipole. Melting eight pairs again in r²SCAN moved their mean barriers by up to 0.7 eV, and the standard errors leave that out.", "A stack has a gap if r²SCAN gives it over 0.3 eV at its one k-point. The others are averaged in, and the mean is unsound if they are the majority.", "By our own rule, a cell is partly crystallised if its cations' strongest Bragg peak is over half a perfect crystal's. Glassy ones have 0.15 to 0.4 of it, and some lie between.", "The hybrid's gaps of these glasses can miss those of real films by about 2 eV either way. Silica's is 9.9 eV against a measured 8.9 (Afanas'ev and Stesmans, 2000)."], "this_stack": {"electron_barrier_ev": 3.185, "hole_barrier_ev": 2.048, "r2scan_gap_at_one_k_point_ev": 0.57}, "mean_of_all_stacks": {"electron_barrier_ev": 2.58, "hole_barrier_ev": 2.653, "percent_with_a_gap": 100.0}, "partly_crystallised": false, "strongest_bragg_peak_of_the_cations": 0.303, "mean_atom_of_the_channel_faces": {"bonds_to_insulator_anions": 1.938, "bonds_to_insulator_cations": 0.0, "bonds_along_the_face": 0.0, "share_with_under_four_bonds": 0.062}, "largest_force_left_ev_angstrom": 0.225, "quench_ps": 14.4, "structure_from_learned_potential": {"lattice_angstrom": [[11.361, 0.0, 0.0], [0.0, 11.361, 0.0], [0.0, 0.0, 33.6]], "sites_fractional": [["Ge", 0.9794, 0.9837, 0.4276], ["Ge", 0.2849, 0.267, 0.4223], ["Ge", 0.0211, 0.5051, 0.4226], ["Ge", 0.2169, 0.7229, 0.4242], ["Ge", 0.5257, 0.0203, 0.4193], ["Ge", 0.7139, 0.2454, 0.4288], ["Ge", 0.474, 0.5023, 0.4225], ["Ge", 0.7738, 0.7707, 0.4233], ["Ge", 0.1326, 0.3693, 0.3813], ["Ge", 0.3813, 0.1261, 0.3783], ["Ge", 0.1164, 0.8747, 0.3829], ["Ge", 0.3648, 0.633, 0.3794], ["Ge", 0.6175, 0.384, 0.3826], ["Ge", 0.8704, 0.1347, 0.3876], ["Ge", 0.6359, 0.8775, 0.3791], ["Ge", 0.8796, 0.6227, 0.3829], ["Ge", 0.9991, 0.2485, 0.3411], ["Ge", 0.2483, 0.997, 0.34], ["Ge", 0.9985, 0.7494, 0.3388], ["Ge", 0.2499, 0.4993, 0.3379], ["Ge", 0.5035, 0.2544, 0.3376], ["Ge", 0.757, 0.0082, 0.3392], ["Ge", 0.501, 0.7532, 0.3393], ["Ge", 0.7506, 0.5008, 0.3403], ["Ge", 0.125, 0.125, 0.2959], ["Ge", 0.375, 0.375, 0.2959], ["Ge", 0.125, 0.625, 0.2959], ["Ge", 0.375, 0.875, 0.2959], ["Ge", 0.625, 0.125, 0.2959], ["Ge", 0.875, 0.375, 0.2959], ["Ge", 0.625, 0.625, 0.2959], ["Ge", 0.875, 0.875, 0.2959], ["Ge", 0.0, 0.0, 0.2536], ["Ge", 0.25, 0.25, 0.2536], ["Ge", 0.0, 0.5, 0.2536], ["Ge", 0.25, 0.75, 0.2536], ["Ge", 0.5, 0.0, 0.2536], ["Ge", 0.75, 0.25, 0.2536], ["Ge", 0.5, 0.5, 0.2536], ["Ge", 0.75, 0.75, 0.2536], ["Ge", 0.125, 0.375, 0.2113], ["Ge", 0.375, 0.125, 0.2113], ["Ge", 0.125, 0.875, 0.2113], ["Ge", 0.375, 0.625, 0.2113], ["Ge", 0.625, 0.375, 0.2113], ["Ge", 0.875, 0.125, 0.2113], ["Ge", 0.625, 0.875, 0.2113], ["Ge", 0.875, 0.625, 0.2113], ["Ge", 0.0, 0.25, 0.1691], ["Ge", 0.25, 0.0, 0.1691], ["Ge", 0.0, 0.75, 0.1691], ["Ge", 0.25, 0.5, 0.1691], ["Ge", 0.5, 0.25, 0.1691], ["Ge", 0.75, 0.0, 0.1691], ["Ge", 0.5, 0.75, 0.1691], ["Ge", 0.75, 0.5, 0.1691], ["Ge", 0.125, 0.125, 0.1268], ["Ge", 0.375, 0.375, 0.1268], ["Ge", 0.125, 0.625, 0.1268], ["Ge", 0.375, 0.875, 0.1268], ["Ge", 0.625, 0.125, 0.1268], ["Ge", 0.875, 0.375, 0.1268], ["Ge", 0.625, 0.625, 0.1268], ["Ge", 0.875, 0.875, 0.1268], ["Ge", 0.0029, 0.9991, 0.0824], ["Ge", 0.2546, 0.2465, 0.0835], ["Ge", 0.0023, 0.5005, 0.0864], ["Ge", 0.2551, 0.7476, 0.0861], ["Ge", 0.498, 0.0032, 0.0833], ["Ge", 0.7509, 0.252, 0.0834], ["Ge", 0.5061, 0.4985, 0.0815], ["Ge", 0.7491, 0.7528, 0.0831], ["Ge", 0.1312, 0.3802, 0.0455], ["Ge", 0.3873, 0.1371, 0.0385], ["Ge", 0.1363, 0.8707, 0.044], ["Ge", 0.3845, 0.6369, 0.0417], ["Ge", 0.6284, 0.3702, 0.0373], ["Ge", 0.8829, 0.1344, 0.0404], ["Ge", 0.6264, 0.8826, 0.0408], ["Ge", 0.8827, 0.6279, 0.0448], ["Ge", 0.9944, 0.283, 0.9991], ["Ge", 0.2676, 0.9882, 0.0021], ["Ge", 0.0264, 0.7315, 0.0022], ["Ge", 0.2398, 0.5235, 0.0044], ["Ge", 0.517, 0.2451, 0.9861], ["Ge", 0.7346, 0.0308, 0.0004], ["Ge", 0.4864, 0.7803, 0.9955], ["Ge", 0.7804, 0.4908, 0.0015], ["O", 0.7702, 0.8566, 0.8742], ["Ca", 0.7945, 0.9079, 0.7115], ["O", 0.446, 0.6849, 0.7551], ["Zr", 0.5711, 0.8286, 0.4932], ["O", 0.1947, 0.8603, 0.6438], ["O", 0.7379, 0.2463, 0.5796], ["Ca", 0.3093, 0.9117, 0.7035], ["Zr", 0.7424, 0.4242, 0.5997], ["O", 0.1083, 0.2711, 0.7362], ["O", 0.8962, 0.3965, 0.9811], ["O", 0.8991, 0.7338, 0.7968], ["O", 0.1715, 0.7634, 0.7174], ["O", 0.4734, 0.1485, 0.5441], ["O", 0.0306, 0.2728, 0.5362], ["O", 0.3748, 0.2917, 0.8104], ["O", 0.5222, 0.7366, 0.9472], ["Ca", 0.3434, 0.6201, 0.509], ["O", 0.0642, 0.0491, 0.8901], ["Ca", 0.2757, 0.6719, 0.6533], ["Ca", 0.4449, 0.5404, 0.9189], ["O", 0.7417, 0.6108, 0.6085], ["Ca", 0.0513, 0.8332, 0.7674], ["Zr", 0.0187, 0.0996, 0.5277], ["O", 0.4608, 0.7638, 0.5309], ["Zr", 0.549, 0.3249, 0.7837], ["O", 0.4389, 0.317, 0.7329], ["O", 0.4453, 0.0341, 0.6311], ["O", 0.1808, 0.5527, 0.8772], ["O", 0.5836, 0.932, 0.7169], ["O", 0.2315, 0.0976, 0.6966], ["O", 0.0352, 0.6341, 0.6544], ["O", 0.7086, 0.0297, 0.6399], ["O", 0.4254, 0.7151, 0.8669], ["O", 0.2441, 0.8361, 0.9021], ["O", 0.5597, 0.8413, 0.8124], ["Ca", 0.0617, 0.4389, 0.6703], ["O", 0.4102, 0.3136, 0.6379], ["Ca", 0.8753, 0.1582, 0.6223], ["Zr", 0.3895, 0.4188, 0.5859], ["Zr", 0.2754, 0.4084, 0.844], ["O", 0.179, 0.0244, 0.9613], ["Zr", 0.7192, 0.4668, 0.85], ["O", 0.4647, 0.9441, 0.4611], ["Ca", 0.9938, 0.5916, 0.84], ["O", 0.3436, 0.5811, 0.5958], ["Zr", 0.7465, 0.8131, 0.8159], ["O", 0.6203, 0.1233, 0.4453], ["O", 0.447, 0.7808, 0.672], ["Zr", 0.8347, 0.6117, 0.7526], ["Ca", 0.3009, 0.1831, 0.7555], ["O", 0.1513, 0.3031, 0.8789], ["O", 0.7531, 0.9591, 0.7803], ["O", 0.1821, 0.7407, 0.8042], ["O", 0.117, 0.6107, 0.9842], ["O", 0.9955, 0.8069, 0.9588], ["Zr", 0.5067, 0.6569, 0.8133], ["O", 0.8845, 0.4527, 0.8757], ["O", 0.8081, 0.1283, 0.8689], ["Ca", 0.4854, 0.2105, 0.8711], ["Ca", 0.5476, 0.6549, 0.6116], ["O", 0.9562, 0.428, 0.4617], ["Ca", 0.5793, 0.1904, 0.6203], ["O", 0.9331, 0.4584, 0.723], ["O", 0.0008, 0.9662, 0.7087], ["O", 0.7136, 0.3167, 0.4763], ["Ca", 0.6792, 0.1352, 0.52], ["O", 0.07, 0.2624, 0.9539], ["O", 0.696, 0.3167, 0.7475], ["Zr", 0.7796, 0.3626, 0.6974], ["Zr", 0.0569, 0.1405, 0.6988], ["O", 0.0491, 0.7629, 0.8719], ["Ca", 0.2514, 0.6117, 0.7591], ["Ca", 0.2637, 0.1441, 0.6309], ["Zr", 0.7354, 0.0104, 0.9006], ["O", 0.666, 0.3411, 0.6521], ["O", 0.6517, 0.3052, 0.8359], ["O", 0.0714, 0.1969, 0.6439], ["Ca", 0.2553, 0.976, 0.4762], ["O", 0.6264, 0.5045, 0.8967], ["O", 0.8714, 0.1598, 0.4976], ["Zr", 0.4126, 0.4144, 0.6861], ["O", 0.1277, 0.6036, 0.444], ["Ca", 0.6965, 0.6864, 0.913], ["Zr", 0.8901, 0.338, 0.5074], ["Zr", 0.1835, 0.1545, 0.9142], ["Zr", 0.5356, 0.9742, 0.7727], ["Ca", 0.0995, 0.4566, 0.9277], ["O", 0.2585, 0.4932, 0.6906], ["O", 0.5777, 0.4942, 0.7996], ["O", 0.5707, 0.0336, 0.8927], ["O", 0.8761, 0.8746, 0.443], ["Zr", 0.844, 0.6467, 0.6557], ["O", 0.8656, 0.4932, 0.7967], ["O", 0.058, 0.0106, 0.472], ["O", 0.2892, 0.4693, 0.9595], ["O", 0.2693, 0.1893, 0.4673], ["O", 0.3448, 0.5639, 0.8184], ["O", 0.2162, 0.0685, 0.5351], ["Zr", 0.0798, 0.8808, 0.9116], ["O", 0.8953, 0.8168, 0.6392], ["O", 0.7411, 0.5953, 0.9681], ["Ca", 0.7662, 0.1547, 0.8028], ["O", 0.9124, 0.7315, 0.7156], ["O", 0.8737, 0.4448, 0.6419], ["Zr", 0.0525, 0.8133, 0.6717], ["O", 0.9271, 0.0308, 0.5703], ["O", 0.7938, 0.9738, 0.957], ["O", 0.5661, 0.4575, 0.5813], ["O", 0.7953, 0.4483, 0.5405], ["O", 0.3922, 0.4006, 0.5258], ["O", 0.6881, 0.7696, 0.6723], ["O", 0.9432, 0.2413, 0.8048], ["O", 0.5846, 0.8442, 0.601], ["O", 0.8818, 0.2178, 0.6923], ["Zr", 0.572, 0.6879, 0.7104], ["O", 0.382, 0.8948, 0.9807], ["Zr", 0.0006, 0.371, 0.7735], ["Ca", 0.9508, 0.258, 0.871], ["O", 0.3369, 0.1047, 0.8991], ["O", 0.3679, 0.9945, 0.762], ["Ca", 0.4239, 0.9085, 0.908], ["O", 0.6855, 0.7095, 0.7606], ["O", 0.6343, 0.1358, 0.9798], ["O", 0.5073, 0.5553, 0.6748], ["O", 0.3919, 0.3861, 0.8847], ["O", 0.2674, 0.2834, 0.5789], ["O", 0.6847, 0.6545, 0.841], ["Ca", 0.453, 0.9507, 0.5678], ["Ca", 0.5999, 0.4485, 0.5122], ["O", 0.3811, 0.3818, 0.4377], ["O", 0.6975, 0.7311, 0.4666], ["O", 0.5007, 0.5703, 0.4687], ["Ca", 0.7812, 0.8936, 0.5903], ["O", 0.5635, 0.138, 0.7904], ["O", 0.6456, 0.9407, 0.5278], ["Zr", 0.5678, 0.9205, 0.6539], ["Zr", 0.3213, 0.2187, 0.5279], ["Zr", 0.2428, 0.7065, 0.8574], ["O", 0.2715, 0.7735, 0.4697], ["O", 0.7353, 0.5598, 0.702], ["O", 0.1259, 0.4622, 0.7994]]}, "structure_after_r2scan": {"lattice_angstrom": [[11.361, 0.0, 0.0], [0.0, 11.361, 0.0], [0.0, 0.0, 33.6]], "sites_fractional": [["Ge", 0.9669, 0.9769, 0.4251], ["Ge", 0.2797, 0.2622, 0.4193], ["Ge", 0.0149, 0.5017, 0.423], ["Ge", 0.2124, 0.7191, 0.4237], ["Ge", 0.5167, 0.0104, 0.4176], ["Ge", 0.7037, 0.2357, 0.4262], ["Ge", 0.4662, 0.4973, 0.421], ["Ge", 0.765, 0.7653, 0.4207], ["Ge", 0.1257, 0.3679, 0.3812], ["Ge", 0.3782, 0.1225, 0.3768], ["Ge", 0.1109, 0.8715, 0.3821], ["Ge", 0.3597, 0.6302, 0.3785], ["Ge", 0.6137, 0.3816, 0.3819], ["Ge", 0.8646, 0.1313, 0.3867], ["Ge", 0.6307, 0.8737, 0.3773], ["Ge", 0.876, 0.6188, 0.3825], ["Ge", 0.9957, 0.2457, 0.34], ["Ge", 0.2452, 0.9938, 0.3389], ["Ge", 0.9954, 0.7451, 0.338], ["Ge", 0.2455, 0.4954, 0.3373], ["Ge", 0.5013, 0.2523, 0.3367], ["Ge", 0.7534, 0.0056, 0.3382], ["Ge", 0.4972, 0.7495, 0.3381], ["Ge", 0.7486, 0.4979, 0.3392], ["Ge", 0.125, 0.125, 0.2959], ["Ge", 0.375, 0.375, 0.2959], ["Ge", 0.125, 0.625, 0.2959], ["Ge", 0.375, 0.875, 0.2959], ["Ge", 0.625, 0.125, 0.2959], ["Ge", 0.875, 0.375, 0.2959], ["Ge", 0.625, 0.625, 0.2959], ["Ge", 0.875, 0.875, 0.2959], ["Ge", 0.0, 0.0, 0.2536], ["Ge", 0.25, 0.25, 0.2536], ["Ge", 0.0, 0.5, 0.2536], ["Ge", 0.25, 0.75, 0.2536], ["Ge", 0.5, 0.0, 0.2536], ["Ge", 0.75, 0.25, 0.2536], ["Ge", 0.5, 0.5, 0.2536], ["Ge", 0.75, 0.75, 0.2536], ["Ge", 0.125, 0.375, 0.2113], ["Ge", 0.375, 0.125, 0.2113], ["Ge", 0.125, 0.875, 0.2113], ["Ge", 0.375, 0.625, 0.2113], ["Ge", 0.625, 0.375, 0.2113], ["Ge", 0.875, 0.125, 0.2113], ["Ge", 0.625, 0.875, 0.2113], ["Ge", 0.875, 0.625, 0.2113], ["Ge", 0.0, 0.25, 0.1691], ["Ge", 0.25, 0.0, 0.1691], ["Ge", 0.0, 0.75, 0.1691], ["Ge", 0.25, 0.5, 0.1691], ["Ge", 0.5, 0.25, 0.1691], ["Ge", 0.75, 0.0, 0.1691], ["Ge", 0.5, 0.75, 0.1691], ["Ge", 0.75, 0.5, 0.1691], ["Ge", 0.125, 0.125, 0.1268], ["Ge", 0.375, 0.375, 0.1268], ["Ge", 0.125, 0.625, 0.1268], ["Ge", 0.375, 0.875, 0.1268], ["Ge", 0.625, 0.125, 0.1268], ["Ge", 0.875, 0.375, 0.1268], ["Ge", 0.625, 0.625, 0.1268], ["Ge", 0.875, 0.875, 0.1268], ["Ge", 0.0009, 0.0, 0.0829], ["Ge", 0.2496, 0.25, 0.0846], ["Ge", 0.0014, 0.5003, 0.0867], ["Ge", 0.2541, 0.748, 0.0859], ["Ge", 0.5011, 0.9986, 0.0827], ["Ge", 0.752, 0.249, 0.083], ["Ge", 0.5015, 0.5029, 0.0822], ["Ge", 0.7474, 0.7519, 0.0832], ["Ge", 0.1275, 0.3801, 0.0449], ["Ge", 0.3629, 0.1195, 0.0403], ["Ge", 0.1284, 0.8668, 0.0442], ["Ge", 0.3786, 0.6346, 0.0402], ["Ge", 0.6401, 0.3901, 0.0389], ["Ge", 0.8804, 0.1298, 0.0386], ["Ge", 0.6228, 0.8741, 0.0377], ["Ge", 0.8804, 0.626, 0.0452], ["Ge", 0.9956, 0.2777, 0.9993], ["Ge", 0.2555, 0.9729, 0.9986], ["Ge", 0.0216, 0.7266, 0.0023], ["Ge", 0.2341, 0.5206, 0.0031], ["Ge", 0.5286, 0.2264, 0.0112], ["Ge", 0.7338, 0.022, 0.9991], ["Ge", 0.4776, 0.7734, 0.9924], ["Ge", 0.7925, 0.496, 0.997], ["O", 0.7384, 0.8423, 0.8699], ["Ca", 0.7658, 0.8968, 0.7084], ["O", 0.4144, 0.6591, 0.7485], ["Zr", 0.5471, 0.8011, 0.4883], ["O", 0.1657, 0.8378, 0.6392], ["O", 0.7131, 0.2372, 0.5721], ["Ca", 0.2749, 0.8985, 0.6988], ["Zr", 0.7137, 0.4133, 0.5954], ["O", 0.0744, 0.2582, 0.7295], ["O", 0.9009, 0.3917, 0.979], ["O", 0.8649, 0.717, 0.7927], ["O", 0.1406, 0.7448, 0.7132], ["O", 0.457, 0.1349, 0.5408], ["O", 0.9983, 0.2614, 0.5381], ["O", 0.343, 0.2797, 0.8049], ["O", 0.5091, 0.7252, 0.9446], ["Ca", 0.3173, 0.6042, 0.5091], ["O", 0.0364, 0.0327, 0.8894], ["Ca", 0.2564, 0.6574, 0.6491], ["Ca", 0.4166, 0.5303, 0.9108], ["O", 0.7095, 0.5991, 0.6043], ["Ca", 0.0163, 0.8125, 0.7618], ["Zr", 0.9958, 0.0906, 0.5244], ["O", 0.4501, 0.7357, 0.5306], ["Zr", 0.5194, 0.3109, 0.7784], ["O", 0.4088, 0.3065, 0.728], ["O", 0.4176, 0.0202, 0.625], ["O", 0.1565, 0.5365, 0.8743], ["O", 0.5634, 0.9477, 0.711], ["O", 0.2018, 0.0853, 0.6913], ["O", 0.0002, 0.6177, 0.6503], ["O", 0.68, 0.019, 0.6312], ["O", 0.3973, 0.7008, 0.8621], ["O", 0.2193, 0.8186, 0.8985], ["O", 0.5265, 0.8278, 0.806], ["Ca", 0.0297, 0.4269, 0.6663], ["O", 0.3807, 0.2997, 0.633], ["Ca", 0.8431, 0.1429, 0.6161], ["Zr", 0.3596, 0.406, 0.5816], ["Zr", 0.2454, 0.3922, 0.8393], ["O", 0.1699, 0.0129, 0.9584], ["Zr", 0.6883, 0.4536, 0.8449], ["O", 0.4496, 0.9305, 0.4574], ["Ca", 0.9635, 0.5765, 0.8358], ["O", 0.3105, 0.5697, 0.5867], ["Zr", 0.7135, 0.7988, 0.8111], ["O", 0.6124, 0.1132, 0.443], ["O", 0.4203, 0.776, 0.6704], ["Zr", 0.7983, 0.5955, 0.7482], ["Ca", 0.2685, 0.1717, 0.7498], ["O", 0.1216, 0.2873, 0.8759], ["O", 0.7233, 0.9461, 0.7767], ["O", 0.1433, 0.7193, 0.8007], ["O", 0.1118, 0.6077, 0.9837], ["O", 0.9807, 0.8007, 0.9598], ["Zr", 0.4769, 0.6428, 0.807], ["O", 0.8507, 0.4379, 0.87], ["O", 0.7819, 0.1151, 0.8631], ["Ca", 0.4571, 0.1911, 0.863], ["Ca", 0.5166, 0.6448, 0.5995], ["O", 0.9518, 0.4261, 0.4629], ["Ca", 0.5492, 0.1776, 0.6118], ["O", 0.8986, 0.445, 0.7182], ["O", 0.973, 0.9486, 0.7042], ["O", 0.7006, 0.3099, 0.4727], ["Ca", 0.6729, 0.1116, 0.5163], ["O", 0.073, 0.2499, 0.9553], ["O", 0.6658, 0.2979, 0.7424], ["Zr", 0.7491, 0.3454, 0.692], ["Zr", 0.0262, 0.1221, 0.6925], ["O", 0.0186, 0.7436, 0.8709], ["Ca", 0.2195, 0.5949, 0.7545], ["Ca", 0.2358, 0.1277, 0.6254], ["Zr", 0.7135, 0.9981, 0.8959], ["O", 0.6379, 0.3228, 0.6463], ["O", 0.622, 0.2928, 0.8311], ["O", 0.0393, 0.1647, 0.6365], ["Ca", 0.2382, 0.9683, 0.4723], ["O", 0.5989, 0.4907, 0.893], ["O", 0.8586, 0.1537, 0.4905], ["Zr", 0.3814, 0.4011, 0.6806], ["O", 0.1254, 0.5983, 0.4433], ["Ca", 0.6754, 0.6698, 0.9076], ["Zr", 0.8694, 0.3323, 0.5055], ["Zr", 0.1606, 0.1385, 0.9097], ["Zr", 0.507, 0.9653, 0.7671], ["Ca", 0.093, 0.44, 0.9268], ["O", 0.2263, 0.4772, 0.684], ["O", 0.5478, 0.4795, 0.7944], ["O", 0.548, 0.025, 0.8923], ["O", 0.8641, 0.8696, 0.4415], ["Zr", 0.8114, 0.6339, 0.6519], ["O", 0.833, 0.4775, 0.7919], ["O", 0.0444, 0.0044, 0.4691], ["O", 0.2805, 0.4633, 0.9583], ["O", 0.2575, 0.1804, 0.4633], ["O", 0.314, 0.5494, 0.8146], ["O", 0.1951, 0.0587, 0.5309], ["Zr", 0.0559, 0.8629, 0.909], ["O", 0.8659, 0.8012, 0.6345], ["O", 0.7511, 0.5895, 0.9609], ["Ca", 0.7361, 0.1417, 0.7977], ["O", 0.8797, 0.7139, 0.7115], ["O", 0.8419, 0.4324, 0.638], ["Zr", 0.023, 0.793, 0.667], ["O", 0.8893, 0.0178, 0.5622], ["O", 0.7797, 0.9808, 0.9524], ["O", 0.5365, 0.4415, 0.5767], ["O", 0.7693, 0.4422, 0.5369], ["O", 0.3671, 0.3863, 0.5216], ["O", 0.6587, 0.7613, 0.6704], ["O", 0.9143, 0.2253, 0.7992], ["O", 0.5598, 0.8313, 0.5977], ["O", 0.8534, 0.2032, 0.6865], ["Zr", 0.5405, 0.6684, 0.7037], ["O", 0.3741, 0.8879, 0.9777], ["Zr", 0.969, 0.3558, 0.7679], ["Ca", 0.9227, 0.248, 0.8649], ["O", 0.308, 0.0843, 0.8901], ["O", 0.3395, 0.9826, 0.7564], ["Ca", 0.4013, 0.8923, 0.9016], ["O", 0.6503, 0.6961, 0.7556], ["O", 0.6211, 0.1322, 0.9852], ["O", 0.4671, 0.5456, 0.665], ["O", 0.3603, 0.3665, 0.8809], ["O", 0.2421, 0.2688, 0.5739], ["O", 0.6517, 0.6407, 0.836], ["Ca", 0.4361, 0.9355, 0.5624], ["Ca", 0.5741, 0.4277, 0.5089], ["O", 0.3804, 0.3717, 0.4355], ["O", 0.6838, 0.7181, 0.4619], ["O", 0.4845, 0.5655, 0.4679], ["Ca", 0.7531, 0.8751, 0.5852], ["O", 0.5302, 0.1249, 0.7892], ["O", 0.6217, 0.9168, 0.5218], ["Zr", 0.5412, 0.9127, 0.65], ["Zr", 0.3048, 0.2043, 0.5241], ["Zr", 0.2139, 0.6896, 0.853], ["O", 0.2657, 0.7671, 0.4697], ["O", 0.6972, 0.543, 0.6973], ["O", 0.0944, 0.4427, 0.7958]]}, "definitions": "The barrier for holes is the channel's valence edge less the insulator's, and that for electrons is the insulator's conduction edge less the channel's. By our own rule, the glass's valence edge passes over one filled level for every 20 anions, which in oxides usually puts it 0.2 to 0.7 eV under the highest, and with nitrogen can put it further. Its conduction edge passes over up to as many empty levels that are spread over fewer than ten atoms.", "run_times": ["r²SCAN and HSE06 on the channel's crystal in our DFT code (8 atoms): 44 s on 16 vCPUs (Intel Xeon).", "melt, quench and vibrations of the glass with PET-MAD, 6 runs (105 atoms): 1,659 to 1,747 s each on 4 vCPUs (AMD EPYC).", "r²SCAN relaxation of the glass in our DFT code, 6 runs (105 atoms): 138 to 1,186 s each on 16 vCPUs (AMD EPYC, Intel Xeon).", "levels of the glass in our DFT code, once with HSE06 and twice with dielectric-dependent PBE0, 6 runs (105 atoms): 215 to 471 s each on 16 vCPUs (AMD EPYC, Intel Xeon).", "melt and quench of the insulator on the channel with PET-MAD, 10 runs (229 atoms): 800 to 1,301 s each on 16 vCPUs (AMD EPYC, Intel Xeon).", "r²SCAN relaxation of the stack in our DFT code, 10 runs (229 atoms): 224 to 701 s each on 16 vCPUs (AMD EPYC, Intel Xeon)."]}